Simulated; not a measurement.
{"material": "LaYO₃/BaHf₀.₇₅Sn₀.₂₅O₃ on BaHf₀.₇₅Sn₀.₂₅O₃(001)", "family": "junctions of perovskite oxides", "design": {"substrate": "BaHf0.75Sn0.25O3", "face": "001", "first": "LaYO3", "second": "BaHf0.75Sn0.25O3"}, "junction": "LaYO₃/BaHf₀.₇₅Sn₀.₂₅O₃ on BaHf₀.₇₅Sn₀.₂₅O₃(001)", "structure": "perovskite", "substrate": "BaHf₀.₇₅Sn₀.₂₅O₃", "face": "(001)", "method": {"program": "dft", "version": "0.2.0 for most permittivities and relaxations of superlattices", "settings": "PAW at 520 eV. Each layer is relaxed in r²SCAN as a strained bulk crystal. Its band edges are those of a dielectric-dependent hybrid, which is PBE0 with its share of exact exchange set once to the inverse of the layer's electronic permittivity in r²SCAN. r²SCAN adds the shifts from a finer k-mesh and from spin–orbit coupling. The potentials at the atoms of an r²SCAN superlattice line up the two layers, whose middles are held while the interfaces relax, and the barriers are the mean of its two interfaces'."}, "check_against_measurements": {"summary": "The barrier for holes was compared with five measured junctions (Schafranek et al., 2011; Treske et al., 2015; Baniecki et al., 2017; Kim et al., 2019; Hoffmann et al., 2026), which are too few for a verdict. Two of the five are photoemission values that their authors think 0.3 and 0.4 eV too small, and two more junctions were left out since laboratories disagree. Its mean error was 0.58 eV in a value, more than the measured values' mean size of 0.34 eV, and 0.43 eV in a change between two junctions, which beats predicting no change (0.73 eV) only through one of the five. Two barriers calculated as 1.1 eV were measured as 0.16 and 0.30 eV, and one calculated as −0.54 eV as 0.15 eV. HSE06, which hadn't been chosen beforehand, did better on the same five, with 0.37 eV in a value and 0.16 eV in a change. The barrier for electrons did worse than predicting no change, with a mean error of 1.2 eV on six junctions, whose values were derived from valence offsets and gaps, or from tunnelling fits that their authors call underestimates (Kim et al., 2017 and 2019; Cho et al., 2021). Alloys and the gaps are unchecked.", "properties": {"barrier for holes": {"bar": "missed, with too few cases, an error in a change of 0.43 eV, against a bar of 0.35 and 0.73 for predicting no change, and an error in a value of 0.58 eV, against a bar of 0.17", "least_change_taken_as_resolved": "0.75 eV"}}, "failed": {"barrier for electrons": "an error in a change of 0.83 eV, against a bar of 0.13 and 0.27 for predicting no change"}}, "warnings": "An alloy is one small ordered cell, the interfaces are undoped, and the atoms don't vibrate. Whether a layer could be grown, or would relax its strain, separate or take another structure, is untested. Each bulk layer keeps a centre of inversion, so a ferroelectric is calculated unpolarised. The superlattice's free planes can polarise. In five junctions with a titanate, barring their moves in the plane changed the r²SCAN line-up by up to 0.05 eV. Relaxed in the DFT code's r²SCAN, eleven alloys' lattice constants lay from 0.1% below to 0.8% above the interpolated ones, so an alloy's strains can be out by that much. Two B cations in equal amounts are in rock-salt order, whose gap may be far from a random alloy's. The layers share an AO plane at one interface and a BO₂ plane at the other, and the barriers are the mean of the two. Those planes leave no charge even where the cations' valences differ, so any electron gas is left out.", "definitions": "The barrier for electrons is the second layer's conduction edge less the first's, and that for holes is the first's valence edge less the second's. Of the four methods, the last is the result, and the only one that the check against measurements speaks of. The substrate only sets the lattice in the plane. Strain is positive under tension, against a lattice that in an alloy is interpolated linearly between calculated ones.", "barriers_from_the_first_layer_into_the_second_eV": {"r²SCAN": {"electrons": -1.072, "holes": 0.467}, "HSE06": {"electrons": -1.357, "holes": 0.462}, "dielectric-dependent hybrid": {"electrons": -1.339, "holes": 0.456}, "that hybrid with spin–orbit coupling": {"electrons": -1.375, "holes": 0.464}}, "calculated_alignment": "staggered (type II)", "layers": [{"material": "LaYO₃", "is_an_ordered_model_of_an_alloy": false, "strains_along_the_cell_vectors_in_the_plane_percent": [-1.82, -1.82], "principal_strains_in_the_plane_percent": [-1.82, -1.82], "strain_along_the_growth_percent": 2.25, "mean_bonds_A": {"Y–O": 2.252}, "mean_B_O_B_angles_degrees": {"in the plane": 139.6, "across the plane": 138.7}, "electronic_permittivity_r2scan": 4.25, "share_of_exact_exchange": 0.235, "orbitals_of_the_edges_r2scan": {"valence": {"O 2p": 0.929, "Y 4p": 0.008, "La 5p": 0.026, "La 5d": 0.018, "La 4f": 0.008}, "conduction": {"O 2p": 0.02, "Y 4d": 0.372, "La 5d": 0.117, "La 4f": 0.49}}, "gap_eV": {"r²SCAN": 5.003, "HSE06": 6.305, "dielectric-dependent hybrid": 6.897, "that hybrid with spin–orbit coupling": 6.897}, "structure_before_relaxing_A": {"symbols": ["O", "O", "O", "O", "O", "O", "O", "O", "O", "O", "O", "O", "Y", "Y", "Y", "Y", "La", "La", "La", "La"], "cell": [[5.891, 0.0, 0.0], [0.0, 5.891, 0.0], [0.0, 0.0, 8.579863]], "positions": [[1.325475, 1.620025, -0.214478], [4.270975, 1.325475, 0.214478], [1.620025, 4.565525, -0.214478], [4.565525, 4.270975, 0.214478], [0.294575, 0.0, 2.144966], [2.650925, 2.9455, 2.144966], [1.325475, 1.620025, 4.50441], [4.270975, 1.325475, 4.075453], [1.620025, 4.565525, 4.50441], [4.565525, 4.270975, 4.075453], [-0.294575, 0.0, 6.434897], [3.240075, 2.9455, 6.434897], [0.0, 0.0, 0.0], [2.9455, 2.9455, 0.0], [0.0, 0.0, 4.289932], [2.9455, 2.9455, 4.289932], [2.9455, 0.0, 2.144966], [0.0, 2.9455, 2.144966], [2.9455, 0.0, 6.434897], [0.0, 2.9455, 6.434897]]}, "structure_after_relaxing_A": {"symbols": ["O", "O", "O", "O", "O", "O", "O", "O", "O", "O", "O", "O", "Y", "Y", "Y", "Y", "La", "La", "La", "La"], "cell": [[5.891, 0.0, 0.0], [0.0, 5.891, 0.0], [0.0, 0.0, 8.677086]], "positions": [[1.159007, 1.78862, 8.053394], [4.104507, 1.15688, 0.623693], [1.786493, 4.73412, 8.053394], [4.731993, 4.10238, 0.623693], [0.7511, 0.3218, 2.169272], [2.1944, 3.2673, 2.169272], [1.159007, 1.78862, 4.962236], [4.104507, 1.15688, 3.714851], [1.786493, 4.73412, 4.962236], [4.731993, 4.10238, 3.714851], [5.1399, -0.3218, 6.507815], [3.6966, 2.6237, 6.507815], [0.0, 0.0, -0.0], [2.9455, 2.9455, -0.0], [0.0, 0.0, 4.338543], [2.9455, 2.9455, 4.338543], [3.048326, -0.268471, 2.169272], [-0.102826, 2.677029, 2.169272], [2.842674, 0.268471, 6.507815], [0.102826, 3.213971, 6.507815]]}}, {"material": "BaHf₀.₇₅Sn₀.₂₅O₃", "is_an_ordered_model_of_an_alloy": true, "strains_along_the_cell_vectors_in_the_plane_percent": [0.0, 0.0], "principal_strains_in_the_plane_percent": [0.0, 0.0], "strain_along_the_growth_percent": -0.02, "mean_bonds_A": {"Hf–O": 2.084, "Sn–O": 2.077}, "mean_B_O_B_angles_degrees": {"in the plane": 179.9, "across the plane": 180.0}, "electronic_permittivity_r2scan": 4.27, "share_of_exact_exchange": 0.234, "orbitals_of_the_edges_r2scan": {"valence": {"O 2p": 1.0}, "conduction": {"Hf 5d": 0.996}}, "gap_eV": {"r²SCAN": 4.398, "HSE06": 5.41, "dielectric-dependent hybrid": 6.015, "that hybrid with spin–orbit coupling": 5.987}, "structure_before_relaxing_A": {"symbols": ["O", "O", "O", "O", "O", "O", "O", "O", "O", "O", "O", "O", "Hf", "Hf", "Hf", "Sn", "Ba", "Ba", "Ba", "Ba"], "cell": [[5.891, 0.0, 0.0], [0.0, 5.891, 0.0], [0.0, 0.0, 8.331]], "positions": [[1.325475, 1.620025, -0.208278], [4.270975, 1.325475, 0.208278], [1.620025, 4.565525, -0.208278], [4.565525, 4.270975, 0.208278], [0.294545, 0.0, 2.08275], [2.650955, 2.9455, 2.08275], [1.325475, 1.620025, 4.373778], [4.270975, 1.325475, 3.957222], [1.620025, 4.565525, 4.373778], [4.565525, 4.270975, 3.957222], [-0.294545, 0.0, 6.24825], [3.240045, 2.9455, 6.24825], [0.0, 0.0, 0.0], [2.9455, 2.9455, 0.0], [0.0, 0.0, 4.1655], [2.9455, 2.9455, 4.1655], [2.9455, 0.0, 2.08275], [0.0, 2.9455, 2.08275], [2.9455, 0.0, 6.24825], [0.0, 2.9455, 6.24825]]}, "structure_after_relaxing_A": {"symbols": ["O", "O", "O", "O", "O", "O", "O", "O", "O", "O", "O", "O", "Hf", "Hf", "Hf", "Sn", "Ba", "Ba", "Ba", "Ba"], "cell": [[5.891, 0.0, 0.0], [0.0, 5.891, 0.0], [2.2e-05, 2.1e-05, 8.328942]], "positions": [[1.473901, 1.472417, 8.328313], [4.41856, 1.47384, 0.000759], [1.472462, 4.417181, 8.328183], [4.417122, 4.418604, 0.000629], [0.000835, -9.7e-05, 2.084937], [2.944625, 2.94573, 2.089115], [1.476079, 1.475813, 4.165107], [4.415243, 1.476116, 4.163724], [1.475779, 4.414905, 4.165218], [4.414943, 4.415208, 4.163836], [5.890187, 0.000118, 6.244005], [2.946397, 2.945291, 6.239827], [0.0, 0.0, 0.0], [2.9455, 2.9455, 0.0], [1.1e-05, 1.1e-05, 4.164471], [2.945511, 2.945511, 4.164471], [2.945509, -6.5e-05, 2.089425], [-4.3e-05, 2.945322, 2.089396], [2.945513, 8.6e-05, 6.239517], [6.5e-05, 2.945699, 6.239547]]}}], "superlattice": {"thicknesses_A": {"BaHf₀.₇₅Sn₀.₂₅O₃": 22.9, "LaYO₃": 28.2}, "atoms_held": [1, 3, 6, 8, 11, 14, 17, 20, 23, 26, 29, 31, 34, 36, 39, 42, 45, 48, 51, 53, 56, 59, 63, 66, 70, 73, 76, 79, 82, 85, 89, 92, 95, 98, 102, 105, 108, 111, 115, 118], "structure_before_relaxing_A": {"symbols": ["O", "O", "O", "O", "O", "O", "O", "O", "O", "O", "O", "O", "O", "O", "O", "O", "O", "O", "O", "O", "O", "O", "O", "O", "O", "O", "O", "O", "O", "O", "O", "O", "O", "Hf", "Hf", "Hf", "Hf", "Hf", "Hf", "Hf", "Hf", "Sn", "Sn", "Sn", "Ba", "Ba", "Ba", "Ba", "Ba", "Ba", "Ba", "Ba", "Ba", "Ba", "Ba", "O", "O", "O", "O", "O", "O", "O", "O", "O", "O", "O", "O", "O", "O", "O", "O", "O", "O", "O", "O", "O", "O", "O", "O", "O", "O", "O", "O", "O", "O", "O", "O", "O", "O", "O", "O", "O", "O", "O", "Y", "Y", "Y", "Y", "Y", "Y", "Y", "Y", "Y", "Y", "Y", "Y", "Y", "La", "La", "La", "La", "La", "La", "La", "La", "La", "La", "La", "La", "La"], "cell": [[5.891, 0.0, 0.0], [0.0, 5.891, 0.0], [6e-05, 5.8e-05, 51.10512]], "positions": [[1.473939, 1.472454, 51.104491], [1.473901, 1.472417, 8.328313], [1.473923, 1.472438, 16.657255], [4.418582, 1.473861, 8.329701], [4.418604, 1.473882, 16.658643], [1.4725, 4.417218, 51.104361], [1.472462, 4.417181, 8.328183], [1.472484, 4.417202, 16.657125], [4.417144, 4.418625, 8.329571], [4.417166, 4.418646, 16.658513], [0.000835, 5.890903, 2.084937], [0.000857, 5.890924, 10.413879], [0.000879, 5.890945, 18.742821], [2.944625, 2.94573, 2.089115], [2.944647, 2.945751, 10.418057], [2.944669, 2.945772, 18.746999], [1.476079, 1.475813, 4.165107], [1.476101, 1.475834, 12.494049], [1.476123, 1.475855, 20.822991], [4.415243, 1.476116, 4.163724], [4.415265, 1.476137, 12.492666], [4.415287, 1.476158, 20.821608], [1.475779, 4.414905, 4.165218], [1.475801, 4.414926, 12.49416], [1.475823, 4.414947, 20.823102], [4.414943, 4.415208, 4.163836], [4.414965, 4.415229, 12.492778], [4.414987, 4.41525, 20.82172], [5.890187, 0.000118, 6.244005], [5.890209, 0.000139, 14.572947], [2.946397, 2.945291, 6.239827], [2.946419, 2.945312, 14.568769], [2.946441, 2.945333, 22.897711], [-0.0, -0.0, -0.0], [2.2e-05, 2.1e-05, 8.328942], [4.4e-05, 4.2e-05, 16.657884], [2.945522, 2.945521, 8.328942], [2.945544, 2.945542, 16.657884], [1.1e-05, 1.1e-05, 4.164471], [3.3e-05, 3.2e-05, 12.493413], [5.5e-05, 5.3e-05, 20.822355], [2.945511, 2.945511, 4.164471], [2.945533, 2.945532, 12.493413], [2.945555, 2.945553, 20.822355], [2.945509, 5.890935, 2.089425], [2.945531, 5.890956, 10.418367], [2.945553, 5.890977, 18.747309], [5.890957, 2.945322, 2.089396], [5.890979, 2.945343, 10.418338], [5.891001, 2.945364, 18.74728], [2.945513, 8.6e-05, 6.239517], [2.945535, 0.000107, 14.568459], [6.5e-05, 2.945699, 6.239547], [8.7e-05, 2.94572, 14.568489], [0.000109, 2.945741, 22.897431], [1.159068, 1.788678, 24.45017], [1.159068, 1.788678, 33.127256], [1.159068, 1.788678, 41.804342], [4.104568, 1.156938, 25.697555], [4.104568, 1.156938, 34.374641], [4.104568, 1.156938, 43.051727], [4.104507, 1.15688, 0.623693], [1.786554, 4.734178, 24.45017], [1.786554, 4.734178, 33.127256], [1.786554, 4.734178, 41.804342], [4.732054, 4.102438, 25.697555], [4.732054, 4.102438, 34.374641], [4.732054, 4.102438, 43.051727], [4.731993, 4.10238, 0.623693], [0.75116, 0.321858, 27.243134], [0.75116, 0.321858, 35.92022], [0.75116, 0.321858, 44.597306], [2.194461, 3.267358, 27.243134], [2.19446, 3.267358, 35.92022], [2.19446, 3.267358, 44.597306], [1.159068, 1.788678, 30.036098], [1.159068, 1.788678, 38.713184], [1.159068, 1.788678, 47.39027], [4.104568, 1.156938, 28.788713], [4.104568, 1.156938, 37.465799], [4.104568, 1.156938, 46.142885], [1.786554, 4.734178, 30.036098], [1.786554, 4.734178, 38.713184], [1.786554, 4.734178, 47.39027], [4.732054, 4.102438, 28.788713], [4.732054, 4.102438, 37.465799], [4.732054, 4.102438, 46.142885], [5.13996, 5.569258, 22.904591], [5.13996, 5.569258, 31.581677], [5.13996, 5.569258, 40.258763], [5.13996, 5.569258, 48.935849], [3.696661, 2.623758, 31.581677], [3.696661, 2.623758, 40.258763], [3.696661, 2.623758, 48.935849], [6e-05, 5.8e-05, 25.073862], [6e-05, 5.8e-05, 33.750948], [6e-05, 5.8e-05, 42.428034], [2.945561, 2.945558, 25.073862], [2.945561, 2.945558, 33.750948], [2.945561, 2.945558, 42.428034], [2.9455, 2.9455, -0.0], [6e-05, 5.8e-05, 29.412405], [6e-05, 5.8e-05, 38.089491], [6e-05, 5.8e-05, 46.766577], [2.94556, 2.945558, 29.412405], [2.94556, 2.945558, 38.089491], [2.945561, 2.945558, 46.766577], [3.048387, 5.622587, 27.243134], [3.048386, 5.622587, 35.92022], [3.048386, 5.622587, 44.597306], [5.788235, 2.677087, 27.243134], [5.788235, 2.677087, 35.92022], [5.788235, 2.677087, 44.597306], [2.842735, 0.268529, 22.904591], [2.842735, 0.268529, 31.581677], [2.842735, 0.268529, 40.258763], [2.842735, 0.268529, 48.935849], [0.102886, 3.214029, 31.581677], [0.102886, 3.214029, 40.258763], [0.102886, 3.214029, 48.935849]]}, "structure_after_relaxing_A": {"symbols": ["O", "O", "O", "O", "O", "O", "O", "O", "O", "O", "O", "O", "O", "O", "O", "O", "O", "O", "O", "O", "O", "O", "O", "O", "O", "O", "O", "O", "O", "O", "O", "O", "O", "Hf", "Hf", "Hf", "Hf", "Hf", "Hf", "Hf", "Hf", "Sn", "Sn", "Sn", "Ba", "Ba", "Ba", "Ba", "Ba", "Ba", "Ba", "Ba", "Ba", "Ba", "Ba", "O", "O", "O", "O", "O", "O", "O", "O", "O", "O", "O", "O", "O", "O", "O", "O", "O", "O", "O", "O", "O", "O", "O", "O", "O", "O", "O", "O", "O", "O", "O", "O", "O", "O", "O", "O", "O", "O", "O", "Y", "Y", "Y", "Y", "Y", "Y", "Y", "Y", "Y", "Y", "Y", "Y", "Y", "La", "La", "La", "La", "La", "La", "La", "La", "La", "La", "La", "La", "La"], "cell": [[5.891, 0.0, 0.0], [0.0, 5.891, 0.0], [6e-05, 5.8e-05, 51.10512]], "positions": [[1.146198, 1.657491, 50.604012], [1.473901, 1.472417, 8.328313], [1.4617, 1.478416, 16.63875], [4.418582, 1.473861, 8.329701], [4.410266, 1.472885, 16.714247], [1.662187, 4.732495, 50.5874], [1.472462, 4.417181, 8.328183], [1.470147, 4.419916, 16.601053], [4.417144, 4.418625, 8.329571], [4.414496, 4.413146, 16.68751], [0.159288, 5.912372, 2.030813], [0.000857, 5.890924, 10.413879], [0.100938, 5.834549, 18.744467], [2.794847, 2.953176, 2.140973], [2.944647, 2.945751, 10.418057], [2.808414, 2.986836, 18.755211], [1.496467, 1.427677, 4.247358], [1.476101, 1.475834, 12.494049], [1.506683, 1.435322, 20.941358], [4.429618, 1.470738, 4.123116], [4.415265, 1.476137, 12.492666], [4.432699, 1.48796, 20.608238], [1.438051, 4.379942, 4.245148], [1.475801, 4.414926, 12.49416], [1.514533, 4.46203, 21.03173], [4.403, 4.420144, 4.122477], [4.414965, 4.415229, 12.492778], [4.370758, 4.4556, 20.748144], [5.851577, -0.00498, 6.242877], [5.890209, 0.000139, 14.572947], [2.983872, 2.940462, 6.244519], [2.946419, 2.945312, 14.568769], [3.174509, 2.660418, 22.837063], [-0.08774, 0.003988, -0.094058], [2.2e-05, 2.1e-05, 8.328942], [0.004226, -0.003425, 16.659589], [2.945522, 2.945521, 8.328942], [2.928402, 2.94974, 16.656251], [0.012077, -0.015088, 4.157942], [3.3e-05, 3.2e-05, 12.493413], [-0.014567, 0.015515, 20.83198], [2.933305, 2.931624, 4.173854], [2.945533, 2.945532, 12.493413], [2.957318, 2.953727, 20.824773], [2.933824, 5.862535, 2.152173], [2.945531, 5.890956, 10.418367], [2.940674, 5.893042, 18.739906], [5.89259, 2.90729, 2.149344], [5.890979, 2.945343, 10.418338], [5.876907, 2.950914, 18.72835], [2.951011, -0.006051, 6.243588], [2.945535, 0.000107, 14.568459], [-0.004835, 2.938756, 6.243627], [8.7e-05, 2.94572, 14.568489], [0.01176, 3.019041, 22.904781], [0.964941, 1.980757, 24.934843], [1.159068, 1.788678, 33.127256], [1.164066, 1.78952, 41.802784], [4.036598, 1.093671, 25.411835], [4.104568, 1.156938, 34.374641], [4.125196, 1.185557, 43.069392], [4.085578, 1.033984, 0.099247], [1.97448, 4.912934, 24.450939], [1.786554, 4.734178, 33.127256], [1.778979, 4.734641, 41.799578], [4.717037, 4.128613, 25.639328], [4.732054, 4.102438, 34.374641], [4.709127, 4.133197, 43.076151], [4.869094, 4.076582, 0.096823], [0.763971, 0.268697, 27.257829], [0.75116, 0.321858, 35.92022], [0.772577, 0.340933, 44.603627], [2.230509, 3.320792, 27.252735], [2.19446, 3.267358, 35.92022], [2.173533, 3.286207, 44.593444], [1.209174, 1.775882, 30.038991], [1.159068, 1.788678, 38.713184], [1.179454, 1.772732, 47.458057], [4.163118, 1.216158, 28.67657], [4.104568, 1.156938, 37.465799], [4.133225, 1.180058, 46.140162], [1.767132, 4.710342, 30.073993], [1.786554, 4.734178, 38.713184], [1.788266, 4.731942, 47.442038], [4.722001, 4.154563, 28.734942], [4.732054, 4.102438, 37.465799], [4.723967, 4.122981, 46.167332], [5.450295, 5.930127, 22.854771], [5.135117, 5.57374, 31.577386], [5.13996, 5.569258, 40.258763], [5.250363, 5.659876, 48.959415], [3.718623, 2.621736, 31.575694], [3.696661, 2.623758, 40.258763], [3.637575, 2.672121, 48.879676], [0.095534, -0.009575, 25.114558], [6e-05, 5.8e-05, 33.750948], [0.007011, 0.00769, 42.431327], [2.885307, 2.95119, 25.109498], [2.945561, 2.945558, 33.750948], [2.938176, 2.953849, 42.429856], [2.994803, 2.975858, -0.071317], [0.011826, 0.011039, 29.399791], [6e-05, 5.8e-05, 38.089491], [0.036953, 0.00765, 46.76486], [2.983504, 2.967547, 29.403252], [2.94556, 2.945558, 38.089491], [2.913724, 2.951129, 46.754155], [3.106226, 5.642999, 27.163707], [3.048386, 5.622587, 35.92022], [3.073405, 5.634169, 44.605228], [5.84611, 2.691786, 27.179705], [5.788235, 2.677087, 35.92022], [5.763201, 2.686832, 44.604715], [3.04958, 0.160012, 22.853799], [2.83686, 0.272128, 31.583439], [2.842735, 0.268529, 40.258763], [2.859316, 0.277555, 48.993671], [0.130343, 3.221635, 31.567216], [0.102886, 3.214029, 40.258763], [0.051643, 3.201324, 48.99093]]}}, "run_times": ["r²SCAN relaxation of a strained layer in the DFT code, 4 runs (20 atoms): 65 to 135 s each on 16 vCPUs (AMD EPYC, Intel Xeon).", "r²SCAN bands and permittivity of a strained layer in the DFT code, 2 runs (20 atoms): 110 to 142 s each on 16 vCPUs (AMD EPYC, Intel Xeon).", "r²SCAN, HSE06, dielectric-dependent hybrid and spin–orbit levels of a strained layer in the DFT code, 2 runs (20 atoms): 168 to 427 s each on 16 vCPUs (AMD EPYC, Intel Xeon).", "r²SCAN relaxation of the superlattice (120 atoms): 493 s on 16 vCPUs (Intel Xeon)."]}